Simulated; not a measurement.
{"material": "amorphous La₅₅Al₄₀Ta₅ oxide", "family": "amorphous high-κ oxides", "design": {"base": "La", "second": "Ta", "second_percent": 5, "third": "Al", "third_percent": 40, "fourth": null, "fourth_percent": 0, "nitrogen": 0}, "nominal_atomic_percent": {"Al": 15.69, "La": 21.57, "O": 60.78, "Ta": 1.96}, "method": "One cell of this glass, which learned potentials quenched from the melt and DFT then relaxed. One cell's values scatter about the glass's. Springs kept the hot anions from pairing. So fast a quench leaves more disorder than a real glass has, and the composition may really crystallise or unmix. VASP then calculated the cells in r²SCAN+rVV10 at one k-point, without spin. A learned potential proposes how the ions follow a strain or a field, and directions in which it slides are pinned. That can leave one cell's modulus a fifth too high. The moduli are Voigt's averages, an upper bound. Neighbours are counted within 1.32 times the cation's usual distance to its three nearest anions, and their means are over the cations. The mean bond length averages each kind of bond's median. The formation energy is from the elements' crystals and molecules, with no correction. The electrons' responses are plain r²SCAN's. The spectrum is of independent electrons on a finer mesh, with the empty bands raised by HSE06's shift. Tauc's line is fitted where α is 30,000 to 200,000 per cm, and no gap is given where it ends well below the cells' lowest transitions. The index is at 633 nm, from ε∞ in a finite field, with that spectrum's dispersion.", "check_against_measurements": {"summary": "Against measurements on dense films and bulk glasses of oxides and oxynitrides, this method's mean error, and its root-mean-square error in a change, were: density 1% low and 5% (45 cases); Young's modulus 18% low and 21% (29 cases); index 1% high and 3% (34 cases); dielectric constant κ 3% low and 37% (76 cases); Tauc gap 13% low and 23% (31 cases, and 1 with no value). Over amorphous materials of all sorts, they were 1% high and 2% for 50 bond lengths, and 1% high and 13% for 53 coordination numbers. No formation energy or thermal conductivity was compared.", "properties": {"density": {"bar": "met", "least_change_taken_as_resolved": "12%"}, "Young's modulus": {"bar": "missed, with an error in a change of 21% (23% among films), against a bar of 11% and 64% for predicting no change", "least_change_taken_as_resolved": "26%"}, "refractive index": {"bar": "missed, with an error in a change of 4.1% among films, against a bar of 3.5% and 19% for predicting no change", "least_change_taken_as_resolved": "7%"}, "dielectric constant κ": {"bar": "missed, with an error in a change of 37% (45% among films), against a bar of 15% and 90% for predicting no change", "least_change_taken_as_resolved": "57%"}, "Tauc gap": {"bar": "missed, with an error in a change of 23%, against a bar of 9% and 39% for predicting no change", "least_change_taken_as_resolved": "26%"}, "mean bond length": {"bar": "missed, with an error in a change of 2.7% among films, against a bar of 2% and 22% for predicting no change", "least_change_taken_as_resolved": "4%"}, "mean coordination number": {"bar": "missed, with an error in a change of 13% (15% among films), against a bar of 10% and 69% for predicting no change", "least_change_taken_as_resolved": "17%"}}}, "known_limit": "In the comparison with measurements, five of nine films with much La or Zr had a calculated κ of 1.6 to 1.8 times the measured one, though two of LaLuO₃ had a third too little. So a rise in κ that comes from adding either may not be real.", "atoms_in_the_cell": {"Al": 16, "La": 22, "O": 62, "Ta": 2}, "density_g_per_cm3": 5.414, "youngs_modulus_gpa": 90.232, "mean_coordination": 5.85, "mean_bond_length_angstrom": 2.263, "formation_energy_ev_per_atom": -3.524, "bulk_modulus_gpa": 84.4, "shear_modulus_gpa": 34.132, "failures": [], "structure_from_the_learned_potential": {"cubic_cell_side_angstrom": 11.448, "positions_angstrom": {"Al": [[4.895, 4.714, 3.013], [5.101, 2.517, 0.442], [6.45, 9.762, 5.536], [0.227, 4.061, 8.432], [0.558, 11.356, 2.304], [10.93, 4.659, 11.433], [11.158, 0.949, 5.027], [9.102, 7.202, 11.395], [2.354, 5.368, 1.173], [8.704, 4.65, 7.592], [6.723, 11.236, 8.012], [8.478, 2.913, 4.717], [6.877, 3.105, 9.25], [6.535, 6.968, 2.675], [3.688, 7.375, 10.82], [11.268, 6.957, 1.959]], "La": [[0.672, 6.984, 8.232], [8.739, 8.996, 2.762], [1.942, 2.145, 6.906], [2.713, 5.736, 5.029], [5.74, 2.576, 6.308], [8.812, 8.492, 7.995], [9.834, 6.027, 5.043], [0.616, 9.022, 4.897], [6.28, 6.179, 5.899], [6.371, 9.052, 11.237], [1.192, 1.997, 11.131], [1.113, 10.405, 8.192], [6.583, 0.534, 2.663], [4.295, 8.474, 7.88], [1.158, 9.131, 11.447], [4.216, 0.613, 9.723], [8.13, 4.341, 1.209], [3.235, 2.01, 3.271], [3.765, 8.822, 2.845], [3.924, 4.616, 9.054], [11.414, 3.532, 2.955], [9.538, 1.378, 7.912]], "O": [[1.874, 8.558, 7.047], [5.361, 0.753, 0.442], [1.489, 9.899, 2.193], [3.811, 2.453, 8.191], [10.657, 7.694, 3.449], [6.284, 5.294, 2.095], [0.26, 2.315, 8.706], [9.387, 5.535, 10.91], [3.097, 4.725, 2.673], [1.031, 2.124, 4.711], [3.369, 11.017, 7.458], [5.922, 11.291, 6.396], [5.786, 10.287, 9.154], [10.371, 2.861, 0.324], [6.31, 3.345, 10.88], [7.983, 4.0, 6.055], [3.475, 5.711, 11.313], [9.152, 3.98, 3.515], [5.156, 7.499, 9.877], [4.791, 4.18, 4.753], [7.033, 2.009, 4.408], [6.012, 4.204, 8.139], [1.982, 11.292, 10.203], [8.233, 6.296, 7.296], [11.219, 8.87, 9.203], [10.959, 11.244, 3.715], [2.145, 10.832, 4.971], [10.557, 5.382, 1.669], [7.936, 7.171, 1.292], [10.462, 4.707, 7.354], [1.496, 6.914, 1.434], [10.633, 7.789, 6.445], [10.509, 8.012, 0.72], [0.47, 5.172, 4.437], [5.074, 2.962, 2.151], [4.688, 9.327, 5.265], [8.289, 10.801, 1.138], [8.542, 3.418, 8.817], [3.717, 8.725, 0.48], [8.376, 10.819, 7.685], [6.095, 8.664, 2.171], [8.158, 1.959, 1.526], [8.299, 8.227, 10.224], [7.46, 10.214, 4.216], [0.006, 0.283, 6.641], [7.721, 7.053, 4.062], [1.149, 4.135, 0.817], [3.777, 1.575, 5.521], [1.394, 1.439, 2.031], [2.415, 7.843, 9.677], [0.364, 4.951, 9.904], [9.024, 0.781, 10.154], [6.602, 1.491, 8.503], [1.77, 4.453, 7.579], [6.685, 8.507, 6.737], [9.737, 1.9, 5.383], [4.944, 6.61, 3.679], [4.433, 11.4, 3.601], [4.184, 6.317, 7.042], [11.033, 0.046, 0.787], [3.544, 2.615, 11.016], [2.284, 7.731, 4.251]], "Ta": [[3.859, 11.062, 5.541], [9.298, 0.864, 0.48]]}}, "structure_relaxed_by_dft": {"cubic_cell_side_angstrom": 11.409, "positions_angstrom": {"Al": [[4.888, 4.709, 3.013], [5.075, 2.51, 0.45], [6.431, 9.728, 5.518], [0.23, 4.036, 8.414], [0.538, 11.299, 2.275], [10.883, 4.631, 0.004], [11.111, 0.921, 4.994], [9.075, 7.189, 11.354], [2.353, 5.322, 1.183], [8.679, 4.648, 7.588], [6.705, 11.198, 7.985], [8.432, 2.912, 4.68], [6.87, 3.102, 9.221], [6.506, 6.977, 2.661], [3.702, 7.316, 10.801], [11.241, 6.934, 1.952]], "La": [[0.673, 6.941, 8.203], [8.724, 8.985, 2.753], [1.94, 2.143, 6.876], [2.713, 5.735, 5.034], [5.728, 2.57, 6.291], [8.794, 8.475, 7.965], [9.786, 6.01, 5.027], [0.594, 8.996, 4.869], [6.258, 6.157, 5.89], [6.364, 9.029, 11.208], [1.165, 1.992, 11.076], [1.106, 10.366, 8.112], [6.555, 0.516, 2.643], [4.278, 8.446, 7.868], [1.166, 9.088, 11.381], [4.193, 0.603, 9.702], [8.083, 4.326, 1.2], [3.209, 2.009, 3.235], [3.742, 8.809, 2.829], [3.927, 4.633, 9.026], [11.36, 3.504, 2.974], [9.476, 1.4, 7.827]], "O": [[1.889, 8.477, 7.02], [5.352, 0.743, 0.444], [1.48, 9.852, 2.177], [3.803, 2.453, 8.182], [10.624, 7.668, 3.432], [6.252, 5.307, 2.066], [0.252, 2.287, 8.662], [9.359, 5.521, 10.87], [3.086, 4.689, 2.691], [1.034, 2.086, 4.683], [3.37, 10.976, 7.457], [5.888, 11.253, 6.379], [5.777, 10.259, 9.138], [10.313, 2.836, 0.329], [6.271, 3.332, 10.839], [7.983, 3.967, 6.053], [3.506, 5.652, 11.309], [9.091, 3.995, 3.485], [5.156, 7.437, 9.838], [4.811, 4.202, 4.759], [6.989, 2.001, 4.391], [6.021, 4.208, 8.106], [1.961, 11.238, 10.145], [8.216, 6.287, 7.264], [11.202, 8.826, 9.179], [10.897, 11.174, 3.683], [2.103, 10.809, 5.029], [10.509, 5.369, 1.674], [7.89, 7.192, 1.275], [10.437, 4.723, 7.348], [1.504, 6.875, 1.407], [10.586, 7.797, 6.416], [10.482, 7.992, 0.719], [0.472, 5.14, 4.453], [5.085, 2.96, 2.157], [4.675, 9.29, 5.24], [8.238, 10.75, 1.112], [8.536, 3.425, 8.82], [3.723, 8.696, 0.459], [8.35, 10.782, 7.621], [6.078, 8.691, 2.187], [8.119, 1.95, 1.52], [8.282, 8.213, 10.181], [7.463, 10.196, 4.221], [11.349, 0.272, 6.613], [7.689, 7.042, 4.047], [1.13, 4.1, 0.856], [3.767, 1.585, 5.488], [1.377, 1.415, 2.018], [2.421, 7.735, 9.65], [0.39, 4.889, 9.902], [8.989, 0.787, 10.074], [6.614, 1.496, 8.456], [1.775, 4.45, 7.563], [6.644, 8.481, 6.73], [9.716, 1.914, 5.303], [4.919, 6.608, 3.65], [4.378, 11.341, 3.565], [4.166, 6.289, 7.027], [10.977, 0.032, 0.77], [3.499, 2.587, 11.02], [2.255, 7.708, 4.215]], "Ta": [[3.852, 11.03, 5.522], [9.254, 0.864, 0.449]]}}, "run_times": ["melt and quench on the learned potential PET-MAD-S 1.6, 6 runs (102 atoms): 4,656 to 5,280 s each on 4 vCPUs (AMD EPYC, Intel Xeon).", "r²SCAN+rVV10 relaxation in VASP, 6 runs (102 atoms): 448 to 593 s each on 16 vCPUs (AMD EPYC, Intel Xeon).", "r²SCAN response to a field in VASP, 4 runs (102 atoms): 1,648 to 3,226 s each on 16 vCPUs (AMD EPYC, Intel Xeon).", "r²SCAN+rVV10 force constants in VASP, 4 runs (102 atoms): 711 to 1,425 s each on 16 vCPUs (AMD EPYC, Intel Xeon).", "r²SCAN+rVV10 elastic constants in VASP, 5 runs (102 atoms): 1,350 to 2,717 s each on 16 vCPUs (AMD EPYC, Intel Xeon).", "HSE06 levels in VASP, 4 runs (102 atoms): 279 to 649 s each on 16 vCPUs (AMD EPYC, Intel Xeon).", "r²SCAN optical spectrum in VASP, 4 runs (102 atoms): 865 to 1,693 s each on 16 vCPUs (AMD EPYC, Intel Xeon).", "r²SCAN+rVV10 elastic constants in VASP, with no result: 1,499 s on 16 vCPUs (Intel Xeon)."]}